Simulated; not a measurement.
{"property": "adsorption energy", "adsorbate": "BCl3", "adsorbate_name": "boron trichloride", "adsorbate_formula": "BCl3", "surface": "bare Cu(100)", "series": ["Adsorption of chlorinating gases on bare Cu(100), changing the gas", "Adsorption of BCl3 on bare Cu, changing the face"], "definition": "The energy of the slab with one adsorbate, less those of the relaxed clean slab and the free adsorbate, so that a negative one means binding. It has no zero-point, thermal or spin–orbit term.", "method": "Plane-wave PAW DFT, with a dipole correction and Gaussian smearing of 0.2 eV, extrapolated to none. r²SCAN+rVV10 relaxed the slabs at a cutoff of 570 eV with a shifted 2×2 mesh, and their energies are single points with a shifted 4×4 mesh. rev-vdW-DF2 and vdW-DF2 each relaxed the lowest structure and its references again, with no search of its own (so a looser form may be lower in it) and with the slab scaled to its own lattice, at 510 eV (570 for vdW-DF2). The free adsorbate is in a box, at Γ with 0.01 eV of smearing. The DFT code's cutoffs are the middle of a smooth edge, and its single points have its search for lower electronic states. The slab's runs have no spin.", "slab": "The slab was cut from the bulk crystal, with 4 atomic layers. The lowest 2 are held at the bulk's places. Its cell has 64 Cu, and one adsorbate on one side, which is 0.99 per nm².", "search": "The learned potential PET-MAD with D3 and another learned potential proposed poses from 208 starts and 48 further moves. DFT took a few steps in 10 trials, and went on to relax 4. The search was for the whole molecule, and didn't look for its reactions, whose products may lie much lower. Starts were put in contact, so a barrier may lie between the gas and a structure here.", "known_errors": "Against 16 measured energies of NH₃ and small organic molecules on Cu, Ag, Au and Pt, r²SCAN+rVV10 failed our check. It missed them by 0.22 eV on average (31% of their mean), always binding too strongly, and changes between like cases by 0.22 eV (42%). The other methods' errors in the energies were 11% in rev-vdW-DF2, 34% in vdW-DF2 and 55% in RPBE (4 cases). None of those adsorbates had B or Cl. Against the RPA on its own structures, on Cu, Ru, Mo and TiN, r²SCAN+rVV10 bound molecules more strongly by 0.42 eV on average (44%, in 38 cases), and atoms and radicals by 0.45 eV (12%, in 17). rev-vdW-DF2 did so by 21% and 13%. In 70 random cases, two searches that were at least as thorough as this one differed by over 0.05 eV in five (by up to 1.2 eV, or about 50%), and in a sixth only one of them found a minimum with the molecule whole. So a lower structure is missed in a few per cent or more. In 25 cases, 1.3 to 2 times the area moved the energy by 0.02 eV on average (1%), and 0.19 at most. On ten metallic faces two more held layers moved CO's and O's energies by 0.06 eV on average (2%), and by 0.13 at most.", "adsorption_energy_eV": {"r²SCAN+rVV10": -1.04, "rev-vdW-DF2": -0.65, "vdW-DF2": 0.07}, "agreement": "The functionals disagree on the sign, which is negative only in r²SCAN+rVV10 and rev-vdW-DF2. They span 1.11 eV, or 107% of r²SCAN+rVV10's value.", "in_r²SCAN+rVV10": {"geometry": {"about": "A bond here is a distance within 0.4 Å of the sum of two covalent radii, or 0.3 Å with H.", "binding": "Its B is bonded to 2 Cu of the surface; 1 of its Cl is bonded to 2 Cu of the surface; 2 of its Cl are each bonded to 1 Cu of the surface.", "bonds_to_the_surface": {"adsorbate B (which had bonds to 3 Cl) to surface Cu": {"ang": [2.17, 2.17], "bond_index_ICOBI": [0.29, 0.29]}, "adsorbate Cl (which had bonds to 1 B) to surface Cu": {"ang": [2.49, 2.49, 2.51, 2.51], "bond_index_ICOBI": [0.1, 0.1, 0.07, 0.07]}}, "height_of_its_lowest_B_over_the_outermost_Cu_ang": 1.81, "its_most_changed_bonds_free_and_adsorbed_ang": {"B–Cl": [[1.739, 1.919], [1.739, 1.855], [1.739, 1.855]]}, "angles_free_and_adsorbed_deg": {"at its bonded B": [[120.0, 120.0, 120.0], [108.4, 108.5, 111.6]]}, "largest_move_in_the_slab_but_for_H_ang": {"Cu": 0.09}, "shortest_distance_to_its_periodic_images_ang": 7.0}, "parts_of_the_energy_eV": {"straining_the_slab": 0.08, "straining_the_adsorbate": 1.75, "joining_the_two_in_those_shapes": -2.87}, "rVV10's_term_within_the_whole_eV": -0.47, "bader_charges_e": {"net_on_the_adsorbate's_atoms": -0.64, "at_its_closest_bonds_before_and_after": {"adsorbate B (which had bonds to 3 Cl)": [2.12, 1.35], "adsorbate Cl (which had bonds to 1 B)": [-0.71, -0.65], "surface Cu": [-0.02, 0.11]}}, "dipole_of_the_free_adsorbate_debye": 0.0, "work_function_clean_and_covered_eV": [4.66, 4.72], "d_band_centre_of_the_clean_site_from_the_fermi_level_eV": {"Cu": -2.5}, "vibrations": {"about": "Harmonic and unscaled. The slab is fixed but for atoms bonded to the adsorbate (unless 6.5 or more times as heavy as their partner), so some modes are partly the slab's. The zero-point change is with all of it fixed. The adsorbed list has only modes with over 12% of their kinetic energy on the adsorbate. Modes against the surface are rough, and those under 100 cm⁻¹ aren't listed.", "free_per_cm": [956, 953, 471, 455, 254, 254], "adsorbed_per_cm": [669, 568, 505, 328, 221, 217, 212, 192, 128, 110], "change_of_zero_point_energy_on_adsorption_eV": -0.02}, "other_relaxed_structures": [{"binding": "Its B is bonded to 2 Cu of the surface; 3 of its Cl are each bonded to 1 Cu of the surface.", "closest_bonds": ["adsorbate B (which had bonds to 3 Cl) to surface Cu, 2.12 Å", "adsorbate B (which had bonds to 3 Cl) to surface Cu, 2.22 Å"], "energy_from_the_same_zero_eV": -0.99}, {"binding": "Its Cl is near enough to the surface's Cu for a long or partial bond.", "closest_bonds": ["adsorbate Cl (which had bonds to 1 B) to surface Cu, 3.04 Å"], "energy_from_the_same_zero_eV": -0.53}], "structure": {"about": "In Å, from the slab's nearest atom, with z along the outward normal.", "cell_ang": [[10.07, 0.0, 0.0], [0.0, 10.07, 0.0], [0.0, 0.0, 26.0]], "adsorbate": ["B 1.23 0.42 1.73", "Cl 2.77 -0.31 2.48", "Cl -0.30 -0.31 2.48", "Cl 1.23 2.31 2.08"], "nearest_atoms_of_the_slab": ["Cu 0.00 0.00 0.00", "Cu 2.46 0.00 0.00", "Cu -0.07 2.59 -0.03", "Cu 2.53 2.59 -0.03", "Cu -0.03 -2.54 -0.10", "Cu 2.49 -2.54 -0.10", "Cu 5.02 0.02 -0.10", "Cu -2.56 0.02 -0.10", "Cu 1.23 1.28 -1.79", "Cu -0.03 5.08 -0.10", "Cu 2.49 5.08 -0.10"]}}, "as_the_other_functionals_relaxed_it": {"rev-vdW-DF2": {"lattice_longer_by_percent": 1.3, "bond_from_its_B_to_Cu_ang": 2.2}, "vdW-DF2": {"lattice_longer_by_percent": 5.4, "binding": "Its B is bonded to 2 Cu of the surface; 2 of its Cl are each bonded to 1 Cu of the surface.", "bond_from_its_B_to_Cu_ang": 2.35}}, "orbital_levels_from_the_vacuum_eV": {"about": "An empty level within 1.2 eV of the vacuum is left out.", "r²SCAN+rVV10": {"free_adsorbate": {"highest_filled": -8.0, "lowest_empty": -2.4}}}, "runs_below": "They are those on the slab with its adsorbate, and any that ran out of memory. The references' had like inputs, and are left out with their warnings. The first steps were stopped after six on purpose, which the DFT code can call a failure.", "run_times": ["relaxations with a learned potential, and not DFT (68 atoms): 16 s on one shared H100.", "search for poses with the learned potential PET-MAD-S 1.6.0 and D3 (68 atoms): 521 s on 16 vCPUs (Intel Xeon).", "r²SCAN+rVV10 first steps from several poses in the DFT code, 3 runs (68 atoms): 298 to 1,178 s each on 8 vCPUs (AMD EPYC, Intel Xeon).", "r²SCAN+rVV10 relaxation, 2 runs (68 atoms): 152 to 423 s each on 8 vCPUs (AMD EPYC).", "r²SCAN+rVV10 forces at displaced structures, for vibrations, in the DFT code (68 atoms): 3,027 s on 8 vCPUs (AMD EPYC).", "r²SCAN+rVV10 single point, 3 runs (68 atoms): 217 to 582 s each on 16 vCPUs (AMD EPYC, Intel Xeon).", "rev-vdW-DF2 relaxation (68 atoms): 146 s on 8 vCPUs (AMD EPYC).", "rev-vdW-DF2 single point (68 atoms): 56 s on 16 vCPUs (AMD EPYC).", "vdW-DF2 relaxation (68 atoms): 162 s on 8 vCPUs (Intel Xeon).", "vdW-DF2 single point (68 atoms): 88 s on 16 vCPUs (AMD EPYC)."]}